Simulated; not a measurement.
{"formula": "YScB4", "space_group": "Immm", "property": "orbital make-up of the electronic states", "method": {"name": "r²SCAN, with Löwdin's projections of the states", "program": "our DFT code", "known_error": "In our tests on 61 crystals, our DFT code and VASP agreed within 0.05 eV on a centre and 1 point on a share nine times in ten, but another choice of orbitals often changes a share by 10 to 60% of itself, and typically moves a centre by 0.1 eV, or by 0.3 for an early metal's d and 0.7 for a metal's p."}, "notes": ["Our DFT code projects the states on free atoms' orbitals, made orthogonal by Löwdin's method, and our own script averages over energy, so counts and shares are approximate.", "A shell's centre is the mean energy of the middle 80% of its filled states, over all its element's atoms, and its marks are the means around their 10% and 90% points. Its count includes its share of the bonds, so a formally empty shell has one too.", "Energies are from the Fermi level, and states are counted down to −17 eV. A shell may have gaps between its marks, so its centre is a mean and needn't be a level. Weight in a distant band can pull a mark far out, and the centre too.", "Densities of states are of both spins, and are converged to about 5%, except beside narrow peaks and in dips. Those at the Fermi level are averaged over about 0.1 eV, so beside a steep edge they take in its tail.", "The rest of the states lies in shells that aren't named, such as most elements' outer s, or in no orbital, as between the atoms. Most metals' empty p shells aren't projected on, so their neighbours' counts and shares take in part of that weight.", "The d shells of Y and Sc are wide enough to take in part of the neighbours' states, so their weight in the filled states and at the Fermi level can be too high."], "values": {"filled_shells": {"Y 4d": {"electrons_per_atom": 2.1, "centre_eV": -3.23, "lower_mark_eV": -8.8, "upper_mark_eV": -0.4}, "Sc 3d": {"electrons_per_atom": 1.7, "centre_eV": -2.22, "lower_mark_eV": -7.3, "upper_mark_eV": -0.3}, "B 2p": {"electrons_per_atom": 2.5, "centre_eV": -3.25, "lower_mark_eV": -7.6, "upper_mark_eV": -1.0}}, "states_at_the_fermi_level_per_eV_per_atom": 0.29, "mean_states_per_eV_per_atom_in_ranges_from_the_fermi_level": {"−1.5 to 0 eV": 0.36, "−0.3 to 0 eV": 0.29, "0 to 0.3 eV": 0.3, "0 to 1.5 eV": 0.2}, "shares_at_the_fermi_level_percent": {"Sc 3d": 37, "B 2p": 31, "Y 4d": 29, "the rest": 4}, "states_at_the_fermi_level_per_eV_per_atom_of_its_element": {"Y 4d": 0.5, "Sc 3d": 0.65, "B 2p": 0.13}}, "structure": {"cell": {"a": 3.223, "b": 5.582, "c": 7.435}, "sites": [["Y", "2a", 0, 0, 0], ["Sc", "2c", 0.5, 0.5, 0], ["B", "8l", 0, 0.3337, 0.2482]], "relaxed_in": "r²SCAN", "starting_structure": "a calculated one from the Alexandria database"}, "ground_state": {"method": "r²SCAN", "program": "our DFT code", "energy_above_hull_meV_per_atom": 42, "magnetic_order": "none"}, "notes_on_the_results": {"notes": ["Within 1.5 eV of the Fermi level the density of states, per eV and atom and averaged over about 0.1 eV, is highest (0.49) at −1.20 eV. Within 1.5 eV of the Fermi level it is lowest (0.078) at the upper end of that range.", "The remaining notes are on the crystal's structure and ground state.", "Another structure of this formula, one from OQMD in space group P6/mmm, lies 28 meV per atom below the crystal."]}, "run_times": {"this_property": ["Our DFT code, r²SCAN single point with density of states (6 atoms, 13×13×13 k-mesh, 23×23×23 k-mesh for the density of states): 18 s on 16 vCPUs (Intel Xeon)."]}}